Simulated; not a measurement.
{"formula": "Mg7SiN6", "space_group": "Ibam", "property": "electric field gradients and quadrupole couplings", "method": {"name": "r²SCAN", "program": "dft", "known_error": "In our tests on 74 crystals, 83 quadrupole couplings of various elements lay typically 10% from the measured ones, and within 25% four times in five, though small ones can be far off."}, "notes": ["The gradients are for atoms at rest. Vzz is the tensor's principal value of largest size. A coupling is the size of eQVzz/h, for the isotope's tabulated quadrupole moment Q (Stone, IAEA, INDC(NDS)-0833, 2021). A site's number counts its element's sites in the structure's order.", "The remaining notes are on the crystal's structure and ground state.", "The gap in r²SCAN is typically 20 to 30% too narrow, by our tests."], "values": {"sites": {"Mg1": {"Vzz_1e21_V_per_m2": -2.36, "asymmetry": 0.52, "isotope": "25Mg", "quadrupole_coupling_size_MHz": 11.4, "highest_NQR_line_MHz": 3.25}, "Mg2": {"Vzz_1e21_V_per_m2": 2.45, "asymmetry": 0.25, "isotope": "25Mg", "quadrupole_coupling_size_MHz": 11.8, "highest_NQR_line_MHz": 3.5}, "Mg3": {"Vzz_1e21_V_per_m2": -1.81, "asymmetry": 0.78, "isotope": "25Mg", "quadrupole_coupling_size_MHz": 8.71, "highest_NQR_line_MHz": 2.39}, "Si": {"Vzz_1e21_V_per_m2": 2.21, "asymmetry": 0.19}, "N1": {"Vzz_1e21_V_per_m2": -1.02, "asymmetry": 0.57, "Vzz_axis": "at 40° to its shortest bond (to Mg)", "isotope": "14N", "quadrupole_coupling_size_MHz": 0.506, "highest_NQR_line_MHz": 0.451}, "N2": {"Vzz_1e21_V_per_m2": 1.78, "asymmetry": 0.54, "Vzz_axis": "at 58° to its shortest bond (to Si)", "isotope": "14N", "quadrupole_coupling_size_MHz": 0.878, "highest_NQR_line_MHz": 0.776}}}, "structure": {"cell": {"a": 5.448, "b": 10.198, "c": 11.398}, "sites": [["Mg", "4a", 0, 0, 0.25], ["Mg", "8j", 0.2174, 0.0427, 0], ["Mg", "16k", 0.1057, 0.2712, 0.1202], ["Si", "4b", 0.5, 0, 0.25], ["N", "8j", 0.1291, 0.8449, 0], ["N", "16k", 0.1938, 0.3945, 0.3279]], "relaxed_in": "r²SCAN", "starting_structure": "a calculated one from the Alexandria database"}, "ground_state": {"method": "r²SCAN", "program": "dft", "energy_above_hull_meV_per_atom": 83, "magnetic_order": "none"}, "notes_on_the_results": {"notes": ["By Löwdin's projections, N1's p orbital along the axis of Vzz holds 1.72 electrons, and the two across it 1.69 each on average; N2's p orbital along the axis of Vzz holds 1.62 electrons, and the two across it 1.65 each on average. These counts move charge from anions to cations, so they compare only between sites with like neighbours, and to about 0.03 electron. In our tests an imbalance of under 0.2 electron followed the gradient poorly."]}, "run_times": {"this_property": ["r²SCAN single point with electric field gradients (28 atoms, 144 k-points): 7 s on 16 vCPUs (AMD EPYC).", "r²SCAN single point (28 atoms, 144 k-points): 9 s on 16 vCPUs (AMD EPYC).", "Together these used 4.3 vCPU-minutes."]}}